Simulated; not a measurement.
{"formula": "EuGeS3", "space_group": "P-1", "property": "orbital make-up of the electronic states", "method": {"name": "r²SCAN+rVV10, with Löwdin's projections of the states", "program": "our DFT code", "known_error": "In our tests on 61 crystals, our DFT code and VASP agreed within 0.05 eV on a centre and 1 point on a share nine times in ten, but another choice of orbitals often changes a share by 10 to 60% of itself, and typically moves a centre by 0.1 eV, or by 0.3 for an early metal's d and 0.7 for a metal's p."}, "notes": ["Our DFT code projects the states on free atoms' orbitals, made orthogonal by Löwdin's method, and our own script averages over energy, so counts and shares are approximate.", "A shell's centre is the mean energy of the middle 80% of its filled states, over all its element's atoms, and its marks are the means around their 10% and 90% points. Its count includes its share of the bonds, so a formally empty shell has one too.", "Energies are from the valence-band top, and states are counted down to −12 eV, or −17 for Eu 5d, Ge 4s, Ge 4p and S 3p. A shell may have gaps between its marks, so its centre is a mean and needn't be a level. Weight in a distant band can pull a mark far out, and the centre too.", "The shares of the highest filled and the lowest empty state are means over any states that are degenerate with them. Those within 0.3 eV can differ, since a flatter band nearby can outweigh that state.", "The rest of the states lies in shells that aren't named, such as most elements' outer s, or in no orbital, as between the atoms. Most metals' empty p shells aren't projected on, so their neighbours' counts and shares take in part of that weight.", "The d shell of Eu is wide enough to take in part of the neighbours' states, so its weight in the filled states can be too high.", "These states are calculated without spin–orbit coupling, which would split Eu 4f.", "The remaining notes are on the crystal's structure and ground state.", "r²SCAN can make the volume of a compound of divalent Eu 5% too small.", "r²SCAN puts europium's filled 4f states too high, so the real gap may be much wider than r²SCAN's.", "r²SCAN+rVV10 can choose the wrong magnetic order, or give one to a crystal that really has none."], "caution": "The crystal's structure or ground state is in some doubt; see the notes after the results.", "values": {"filled_shells": {"Eu 5d": {"electrons_per_atom": 1.3, "centre_eV": null, "lower_mark_eV": null, "upper_mark_eV": -2.9}, "Eu 4f": {"electrons_per_atom": 6.9, "centre_eV": -0.15, "lower_mark_eV": -0.2, "upper_mark_eV": -0.1}, "Ge 4s": {"electrons_per_atom": 1.2, "centre_eV": -11.91, "lower_mark_eV": -16.4, "upper_mark_eV": -7.5}, "Ge 4p": {"electrons_per_atom": 2.1, "centre_eV": null, "lower_mark_eV": null, "upper_mark_eV": -4.6}, "S 3p": {"electrons_per_atom": 4.6, "centre_eV": -4.24, "lower_mark_eV": -7.2, "upper_mark_eV": -2.8}}, "shares_within_0.3_eV_of_the_valence_band_top_percent": {"Eu 4f": 98, "S 3p": 1}, "shares_within_0.3_eV_of_the_conduction_band_bottom_percent": {"S 3p": 34, "Ge 4s": 26, "Eu 5d": 20, "Eu 4f": 7, "Ge 4p": 3, "the rest": 11}, "shares_of_the_highest_filled_state_percent": {"Eu 4f": 95, "S 3p": 4, "the rest": 1}, "shares_of_the_lowest_empty_state_percent": {"S 3p": 27, "Eu 5d": 23, "Ge 4s": 20, "Eu 4f": 19, "Ge 4p": 2, "the rest": 9}, "other_spins_edge_below_the_valence_band_top_eV": 2.38, "other_spins_edge_above_the_conduction_band_bottom_eV": 0.08, "top_and_bottom_have_opposite_spins": false}, "structure": {"cell": {"a": 8.329, "b": 8.383, "c": 11.667, "alpha": 69.24, "beta": 80.62, "gamma": 75.88}, "sites": [["Eu", "2i", 0.0727, 0.454, 0.3115], ["Eu", "2i", 0.2537, 0.2396, 0.0007], ["Eu", "2i", 0.3944, 0.7654, 0.3648], ["Ge", "2i", 0.0574, 0.0186, 0.6839], ["Ge", "2i", 0.2707, 0.7801, 0.9699], ["Ge", "2i", 0.411, 0.6602, 0.6954], ["S", "2i", 0.0467, 0.7162, 0.4275], ["S", "2i", 0.108, 0.5941, 0.039], ["S", "2i", 0.141, 0.0438, 0.8523], ["S", "2i", 0.1441, 0.1259, 0.2683], ["S", "2i", 0.2749, 0.451, 0.7356], ["S", "2i", 0.2925, 0.9268, 0.5782], ["S", "2i", 0.3752, 0.3905, 0.4315], ["S", "2i", 0.3814, 0.8452, 0.1003], ["S", "2i", 0.4996, 0.6835, 0.86]], "relaxed_in": "r²SCAN+rVV10", "starting_structure": "a calculated one from the Materials Project"}, "ground_state": {"method": "r²SCAN+rVV10", "program": "our DFT code", "energy_above_hull_meV_per_atom": 6, "magnetic_order": "ferromagnetic", "kind_of_order_is_decided_in_this_method": false}, "notes_on_the_results": {"notes": ["Part of Eu 5d lies far down, among the s bands, which pull its lower mark down to −14.6 eV, and can pull its centre too, which comes out at −6.08 eV, so neither is given as a value.", "Part of Ge 4p lies far down, among the s bands, which pull its lower mark down to −14.7 eV, and can pull its centre too, which comes out at −8.19 eV, so neither is given as a value.", "The remaining notes are on the crystal's structure and ground state.", "The magnetic order is undecided, since the lowest states are too close to rank with confidence.", "The gap depends on the order: in r²SCAN+rVV10 and on the same k-points, another state, with opposed spins and no net moment, has a gap that is 0.05 eV wider."]}, "run_times": {"this_property": ["Our DFT code, r²SCAN+rVV10 single point with density of states (30 atoms, 48 k-points, 280-point k-mesh for the density of states, spin-polarised): 6.4 min on 16 vCPUs (AMD EPYC)."]}}